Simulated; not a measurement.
{"film": "amorphous In–Ga–Mg oxide (In:Ga:Mg = 1:1:1)", "defect": "one H in an oxygen vacancy", "series": "Single H atoms in oxygen vacancies in amorphous In–Ga–Mg oxide (In:Ga:Mg = 1:1:1), from site to site", "method": "Plane-wave PAW DFT in our DFT code, at the one k-point (¼, ¼, ¼) and at the film's own fixed lattice. r²SCAN found the structures, with the middle of a smooth cutoff at 330 eV in the searches and then at 540 eV. HSE06, DD-PBE0 and HISS are single points at those structures, at 510 eV. DD-PBE0 has 1/ε∞ = 0.3 of exact exchange, by the film's calculated ε∞, and HISS is a double range-separated hybrid. An even number of electrons was relaxed without spin, and then tested for a lower magnetic state in r²SCAN, but in the hybrids only at saddles with a narrow gap. \"HSE06, relaxed\" is no single point, but has each structure converged again in HSE06. At each charge DFT relaxed starting structures about the site, and for a full shell that stayed there a learned potential proposed more. The lowest form at the site was taken, which needn't be the lowest in the cell. Where hops were searched, it then settled, step by step, into any lower minimum that it reaches with its electrons kept, either over less than 0.2 eV or, if that minimum is no hop away, by a way no higher than its lowest hop. Values are for the settled form unless they say otherwise. Only forms with the H on metal were searched, and a hydroxyl beside trapped electrons may lie lower, as one did by 1.1 eV in r²SCAN in a cell of amorphous SnO₂. Further electrons count as the defect's if a metal within 4.2 Å of the H has a good share of them, so their trap may be a new bond beside it. Some starts at −1 moved metals, an O or the H by 1 to 3 Å to make room for one, and how fast such a form arises is unknown. The learned potential followed up only the first round of those starts, and only where that gave a new or lower form. A formation energy has the Fermi level at the conduction edge, counts O from ½O₂ and H from ½H₂ at rest, and has Kumagai and Oba's correction for a charge's images. A level (q/q′) is the Fermi level at which those charges tie. Levels are counted from the same method's conduction edge in the perfect cell, with its atoms at rest, so a negative one is in the gap and a positive one in the band. That edge is at Γ, from a 2×2×2 mesh. Electrons that spread over more than a quarter of the atoms are the band's, and give no value. Atoms' shares and charges, lengths and harmonic wavenumbers are r²SCAN's. A free energy adds the ideal gas and three modes for each atom that comes or goes, and no other change in the film's vibrations or edges. To see whether the glass itself had relaxed, each full shell's form was undone, with any missing O put back in the best of up to 25 holes. A form one hop away wasn't, and may include such a gain. It's the end of one of the lowest few hops, and others may end lower. A metal counts as bonded to O and to H within 2.65 and 2.45 Å for In, 2.35 and 2.2 Å for Ga and 2.65 and 2.45 Å for Mg. A bond to O is broken or made if it passes that by 0.15 Å on both sides. Coordinates are in Å from the O, the vacant site, the H or the middle of two H.", "film's_making": "The film is modelled by 6 cubic and periodic cells of 154 atoms, with no surface and no hydrogen of their own. They're fully oxidised (In at +3, Ga at +3, Mg at +2), so no cation dopes them, and they have no carriers. A learned potential cooled each from a melt, at 30 K/ps from 1,900 to 700 K, at no pressure. Its cations began mixed at random, and cells so small can't show whether they would separate. r²SCAN relaxed the cells to zero pressure, though a cube keeps a shear stress, mostly of 1 to 2 GPa, and aged them: it put a vacancy (neutral, and +2) or a proton at each O, or a hydride beside each metal atom, relaxed, undid that and relaxed again, and kept forms that were over 0.04 eV lower with no O–O or metal–metal bond. A wider search can still find lower ones. A sputtered or ALD film isn't made so, and its structure may differ.", "known_errors": "A random sample of defects was repeated, across some tens of amorphous oxides of In or Sn with various other cations. At the same structures, 34 r²SCAN levels differed in VASP by 0.03 eV, and 70 formation energies by 0.05 (root mean squares; 2 and 4% of the gap). From each method's conduction edge, 136 levels lay on average 0.53 eV higher in r²SCAN than in the RPA with G₀W₀'s edge, and 0.38 higher in HSE06 (20 and 14% of G₀W₀'s gap). DD-PBE0's and HISS's differed from the RPA's by 2 and 4% of it (root mean squares), though their gaps are 19 and 23% wider. None of those was a one-electron level, or that of a hydroxyl's own search. The following tests are of the same methods in amorphous In–Ga–Zn oxides, and not in this film. At 34 sites r²SCAN's search was repeated with twice the effort and another seed. Of their 60 forms, 49 kept their energy within 0.05 eV. Seven came out lower, by up to 0.4 eV (about 30% of r²SCAN's gap), and four higher, by up to 0.75. Forms in five compositions were relaxed again in cells eight times as large, in r²SCAN at the lower cutoff and with no new search. Some bare vacancies then gave their electrons to the band, and fell by 0.4 to 1.5 eV (30% of r²SCAN's gap or more), so the small cell can hold forms that a film wouldn't. They were all three neutral ones whose filled level lay within 0.3 eV of the conduction edge, three of 13 from there to 0.7, and seven of nine at +1 within 0.6, but none of 13 deeper forms. With electrons kept at the defect, 39 levels moved by 0.05 eV (root mean square; 4% of that gap), and 81 formation energies by 0.06, but 20 others, in which more than five atoms move over 0.5 Å, by 0.18 (15%). Those tests were made before starts that rearrange the film were added at −1. With about twice the starts, that form's energy then stayed within 0.05 eV at 11 of 16 sites, fell at two, by up to 0.7 eV (about half of r²SCAN's gap), and rose at three, by up to 0.5. In cells eight times as large, 20 forms with two electrons trapped beside one H were relaxed again too. Five of the nine whose filled level lay over r²SCAN's conduction edge or within 0.3 eV of it gave them to the band, but none of 11 deeper ones. With their electrons kept, their levels moved by 0.05 eV (root mean square; 3% of r²SCAN's gap).", "lab_check": "Nothing that this method gives for defects in this film has been checked against measurements. Against six measured amorphous oxides with Sn or Mg, HSE06's gaps were on average 31% too narrow, and HISS's and DD-PBE0's 12 and 15% off (root mean squares). What follows is of the same method in oxides of In, Ga and Zn alone. We found no measured thermodynamic level or formation energy of this defect in an amorphous film, so those and their trends with composition are unchecked. In crystalline ZnO, r²SCAN makes H on an O site a shallow donor, as is observed. Five of hydrogen's harmonic wavenumbers in crystalline ZnO and In₂O₃ were 5.3% from measured ones in r²SCAN (root mean square, with the stretches' anharmonicity taken out), which just misses our bar of 5%. This defect's two were 8% low and 5% high. HSE06's gap of amorphous InGaZnO₄ is 21% under measured ones, and DD-PBE0's and HISS's are 8 to 9% over.", "cell": {"atoms": "In22 Ga22 Mg22 O88", "side_Å": 12.36, "film's_density_g/cm³": 5.2}, "site": "cell 3, site 128 (In3Mg), an O that was chosen at random, apart from its cell's others", "that_O_in_the_perfect_film": {"its_metals_(and_how_many_O_each_has)": "In at 2.09 Å (6 O), Mg at 2.12 Å (5 O), In at 2.19 Å (6 O), In at 2.27 Å (6 O)", "Bader_charge_e": -1.36, "electron's_potential_energy_over_the_mean_at_O_eV": 0.28, "atoms_within_3.5_Å_xyz": "O 0.00 0.00 0.00; In -0.77 0.96 -1.69; Mg -0.15 -0.49 2.05; In 0.54 -2.00 -0.71; In 2.11 0.82 0.15; O -0.30 -2.30 1.29; O 1.58 0.52 2.23; O 1.33 1.60 -1.88; O 2.49 -0.99 -1.04; O -2.60 -0.24 -1.67; O 0.27 -1.10 -2.92; O 1.87 2.77 0.71; O -0.82 3.08 -1.23; O -1.09 2.80 1.72"}, "cell's_gap_eV": {"r²SCAN": 1.84, "HSE06": 2.85, "DD-PBE0": 4.04, "HISS": 3.78, "HSE06, relaxed": 2.89}, "calculated_static_permittivity_in_the_correction": 12.0, "charges": [{"charge": "+1", "starting_structures": "28", "hydrogen_is": "H on metal", "hydrogen": [{"nearest_O_Å": 2.684, "its_metals": "In at 1.80 Å (4 O), Mg at 2.36 Å (4 O)", "Bader_charge_e": -0.49}], "from_the_chosen_site_Å": 0.53, "film's_change": {"furthest_move": "In by 0.54 Å", "move_over_0.5_Å": "1 In", "bonds_broken": "1 In–O", "bonds_made": "1 In–O"}, "atoms_within_3.5_Å_xyz": "H 0.00 0.00 0.00; In -0.33 0.71 -1.62; Mg 0.27 -0.73 2.23; O 0.17 -2.38 1.24; O -2.14 -0.54 -1.71; O 1.79 1.28 -1.75; In 2.77 0.63 0.12; O 1.99 0.24 2.07; In 1.20 -2.72 -0.58; O -0.36 2.85 -1.25; O -0.63 2.57 1.68; O 2.74 -1.29 -0.97; O -2.82 -0.54 1.40; Mg -2.28 1.36 1.90; In -1.84 -2.79 0.85; Mg 1.40 2.19 2.34", "H's_wavenumbers_cm⁻¹": [1520, 670, 470], "formation_energy_eV": {"r²SCAN": 3.4, "HSE06": 3.4, "DD-PBE0": 3.93, "HISS": 4.01, "HSE06, relaxed": 3.45}, "of_which_the_images'_correction_in_r²SCAN_eV": 0.12, "to_add_for_a_free_energy_eV": {"for its H, against 0.05 bar of H₂": {"100 °C": 0.28}, "note": "Those two gases can't be in equilibrium together. In H₂, water sets a far lower potential for O, which wasn't calculated."}}, {"charge": "0", "starting_structures": "11, of which 6 gave electrons to the conduction band and 1 trapped their charge elsewhere in the film", "hydrogen_is": "H on metal", "hydrogen": [{"nearest_O_Å": 2.537, "its_metals": "In at 1.92 Å (3 O), In at 2.04 Å (5 O)", "Bader_charge_e": -0.46}], "trapped_electrons": {"of_the_highest_filled_level": "In with 3 O has 33% (and gains 0.67 e)"}, "from_the_chosen_site_Å": 0.5, "film's_change": {"furthest_move": "O by 1.31 Å", "move_over_0.5_Å": "3 O", "bonds_broken": "2 In–O", "bonds_made": "1 In–O, 1 Ga–O and 2 Mg–O"}, "trapped_electrons'_Kohn–Sham_level_eV": {"r²SCAN": -0.01, "HSE06": -0.45, "DD-PBE0": -1.45, "HISS": -0.91, "HSE06, relaxed": -0.51}, "formation_energy_eV": {"r²SCAN": 4.76, "HSE06": 4.6, "DD-PBE0": 4.67, "HISS": 4.98, "HSE06, relaxed": 4.61}}, {"charge": "−1", "starting_structures": "99, of which 46 gave electrons to the conduction band, 11 trapped their charge elsewhere in the film and 1 went to another place or bonding", "hydrogen_is": "H on metal", "hydrogen": [{"nearest_O_Å": 2.774, "its_metals": "In at 1.83 Å (4 O), Mg at 2.33 Å (4 O)", "Bader_charge_e": -0.51}], "trapped_electrons": {"of_the_highest_filled_level": "In with 3 O has 34% (and gains 0.99 e), In with 5 O has 6% (and gains 0.14 e)", "closest_of_those_metals": "In–In at 3.54 Å, against 3.48 in the perfect film"}, "from_the_chosen_site_Å": 0.71, "film's_change": {"furthest_move": "O by 2.55 Å", "move_over_0.5_Å": "2 O and 1 In", "bonds_broken": "4 In–O", "bonds_made": "3 In–O and 2 Ga–O"}, "atoms_within_3.5_Å_xyz": "H 0.00 0.00 0.00; In -0.24 0.63 -1.70; Mg 0.30 -0.97 2.09; O 1.88 0.99 -1.78; O -2.10 -0.54 -1.74; O 0.11 -2.60 1.06; In 2.79 0.41 0.05; O 2.02 0.02 1.99; O -0.63 2.26 1.60; Mg -2.30 1.12 1.78; O -0.22 2.76 -1.44; O -2.83 -0.77 1.36; Mg 1.41 1.96 2.26; O 2.81 -1.59 -1.01; In 1.33 -3.15 -0.58; O -1.15 -0.38 3.26; O 2.47 2.35 0.70", "H's_wavenumbers_cm⁻¹": [1425, 692, 534], "trapped_electrons'_Kohn–Sham_level_eV": {"r²SCAN": -0.83, "HSE06": -1.37, "DD-PBE0": -2.39, "HISS": -1.87, "HSE06, relaxed": -1.39}, "formation_energy_eV": {"r²SCAN": 4.66, "HSE06": 4.22, "DD-PBE0": 3.79, "HISS": 4.25, "HSE06, relaxed": 4.19}, "of_which_the_images'_correction_in_r²SCAN_eV": 0.09, "to_add_for_a_free_energy_eV": {"for its H, against 0.05 bar of H₂": {"100 °C": 0.28}, "note": "Those two gases can't be in equilibrium together. In H₂, water sets a far lower potential for O, which wasn't calculated."}}], "level_(+1/−1)_from_the_conduction_edge_eV": {"r²SCAN": 0.63, "HSE06": 0.41, "DD-PBE0": -0.07, "HISS": 0.12, "HSE06, relaxed": 0.37}, "stable_charge_at_the_conduction_edge,_before_any_hop": {"r²SCAN": "+1", "HSE06": "+1", "DD-PBE0": "−1", "HISS": "+1", "HSE06, relaxed": "+1"}, "those_methods_agree_on_it": false, "formation_energy_of_this_site's_vacancy_with_no_H,_before_any_settling_elsewhere,_by_charge_eV": {"+2": {"r²SCAN": 3.77, "HSE06": 3.95, "DD-PBE0": 5.0, "HISS": 4.98, "HSE06, relaxed": 4.0}, "0": {"r²SCAN": 3.77, "HSE06": 3.47, "DD-PBE0": 3.56, "HISS": 3.91, "HSE06, relaxed": 3.47}}, "energy_of_filling_it_from_H₂,_for_each_H,_with_electrons_at_the_conduction_edge_eV": {"from charge 0 to +1": {"r²SCAN": -0.36, "HSE06": -0.07, "DD-PBE0": 0.37, "HISS": 0.1, "HSE06, relaxed": -0.02}, "from charge +2 to +1": {"r²SCAN": -0.37, "HSE06": -0.55, "DD-PBE0": -1.08, "HISS": -0.97, "HSE06, relaxed": -0.55}}, "notes": ["At charge 0, in r²SCAN, HSE06 and relaxed HSE06, the highest filled level lies over the conduction edge or within 0.6 eV of it, so in a larger cell the band may take its electrons.", "At charge −1, a start whose charge was trapped further off, and so doesn't count as this defect's, lay 0.8 eV lower in the search.", "At charge −1, the film doesn't go back once the defect is undone, but in r²SCAN stays 0.90 eV over where it began."], "note_on_the_runs": "A run of rough relaxations has up to four, with the time of all and the steps of the longest.", "run_times": ["rough r²SCAN relaxations of a search, in our DFT code, 71 runs (154 atoms): 71 to 2,537 s each on 4 vCPUs (AMD EPYC, AMD EPYC 9755, Intel Xeon).", "relaxations with a learned potential, and not DFT, 2 runs (154 atoms): 6 to 8 s each on one shared H100.", "r²SCAN relaxation and single point, in our DFT code, 7 runs (154 atoms): 175 to 548 s each on 8 vCPUs (AMD EPYC, AMD EPYC 9755, Intel Xeon).", "single points in HSE06, DD-PBE0, HISS, with the search for lower states, in our DFT code, 6 runs (154 atoms): 36 to 144 s each on one H100.", "HSE06 relaxation and single point, in our DFT code, 6 runs (154 atoms): 20 to 66 s each on one H100.", "r²SCAN force constants by finite differences, in our DFT code, 3 runs (154 atoms): 132 to 237 s each on 8 vCPUs (AMD EPYC, AMD EPYC 9755).", "the molecule O₂ in each method, in our DFT code (2 atoms): 476 s on 8 vCPUs (Intel Xeon).", "the molecule H₂ in each method, in our DFT code (2 atoms): 104 s on 8 vCPUs (AMD EPYC).", "single points in r²SCAN, HSE06, DD-PBE0, HISS, with the search for lower states, in our DFT code (154 atoms): 2,891 s on 32 vCPUs (Intel Xeon).", "single points in HSE06, with the search for lower states, in our DFT code (154 atoms): 749 s on 32 vCPUs (AMD EPYC)."]}